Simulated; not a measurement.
{"formula": "In2VF4", "space_group": "Pbam", "property": "electric field gradients and quadrupole couplings", "method": {"name": "r²SCAN+U (U = 1 eV on V)", "program": "dft", "known_error": "In our tests on 74 crystals, none a known magnet or with a U, 83 quadrupole couplings lay typically 10% from the measured ones, but small ones can be far off, and in four salts with nearly degenerate d orbitals Fe's Mössbauer splittings were mostly 1.6 to 3 times too large."}, "notes": ["The gradients are for atoms at rest. Vzz is the tensor's principal value of largest size. A coupling is the size of eQVzz/h, for the isotope's tabulated quadrupole moment Q (Stone, IAEA, INDC(NDS)-0833, 2021). A site's number counts its element's sites in the structure's order.", "Spin–orbit coupling is left out, which can move the gradients at and beside In. In our tests it moved some heavy elements' by next to nothing, and Bi's in Bi₂Se₃ by over half.", "The gradients are those of the magnetic state, whose order, uneven filling of the orbitals or slight distortion can give a site a gradient or an asymmetry that the structure's symmetry forbids. Where it makes a site's atoms differ, the largest is given. An NQR line leaves out the hyperfine field of that order, which would split it.", "The remaining notes are on the crystal's structure and ground state.", "r²SCAN+U can choose the wrong magnetic order, or give one to a crystal that really has none."], "caution": "Some of these results are doubtful; see the notes after them.", "values": {"sites": {"In": {"Vzz_1e21_V_per_m2": 6.84, "asymmetry": 0.07, "Vzz_axis": "at 74° to its shortest bond (to F)", "isotope": "115In", "quadrupole_coupling_size_MHz": 128, "highest_NQR_line_MHz": 21.3}, "V": {"Vzz_1e21_V_per_m2": -2.14, "asymmetry": 0.92, "isotope": "51V", "quadrupole_coupling_size_MHz": 2.69, "highest_NQR_line_MHz": 0.523}, "F1": {"Vzz_1e21_V_per_m2": -3.25, "asymmetry": 0.45}, "F2": {"Vzz_1e21_V_per_m2": 3.32, "asymmetry": 0.73}}}, "structure": {"cell": {"a": 8.475, "b": 9.231, "c": 3.233}, "sites": [["In", "4g", 0.1415, 0.3449, 0], ["V", "2b", 0, 0, 0.5], ["F", "4g", 0.1333, 0.0802, 0], ["F", "4h", 0.1479, 0.8218, 0.5]], "relaxed_in": "r²SCAN+U (U = 1 eV on V)", "starting_structure": "a calculated one from the Alexandria database"}, "ground_state": {"method": "r²SCAN+U", "program": "dft", "energy_above_hull_meV_per_atom": 83, "magnetic_order": "antiferromagnetic"}, "notes_on_the_results": {"notes": ["Among the atoms of In, Vzz lies along 2 different directions.", "By Löwdin's projections, In's p orbital along the axis of Vzz holds 0.21 electrons, and the two across it 0.34 each on average. These counts move charge from anions to cations, so they compare only between sites with like neighbours, and to about 0.03 electron. In our tests an imbalance of under 0.2 electron followed the gradient poorly.", "At V, F1 and F2, a coarser mesh of k-points may change the gradient by up to a quarter, or by 0.04 × 10²¹ V/m² where it is small.", "Where the asymmetry is near 1, Vzz's sign and axis say little.", "The remaining notes are on the crystal's structure and ground state.", "The electrons with a U may settle in several states, and this is the lowest that a search found in this cell.", "The crystal comes out as a metal with its U, which suits insulators: a U favours moments, and an order of charges or orbitals that would open a gap can be missed."]}, "run_times": {"this_property": ["r²SCAN+U single point with electric field gradients, 2 runs (28 atoms, spin-polarised): 35 s (120 k-points) and 57 s (192 k-points) on 16 vCPUs (AMD EPYC).", "r²SCAN+U single point (28 atoms, 200 k-points, spin-polarised): 60 s on 16 vCPUs (AMD EPYC).", "Together these used 41 vCPU-minutes."]}}